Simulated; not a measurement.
{"material": "amorphous SiO₂/largely crystalline HfO₂ with an oxide layer of 75% Sn and 25% Na", "family": "dipole layers between amorphous silica and largely crystalline hafnia", "design": {"dopant": "Na", "codopant": "Sn", "share": 75}, "added_cations_1e14_per_cm2": {"Na": 1.81, "Sn": 5.44}, "method": "Learned potentials made this structure. NEP89 quenched the two films, and PET-MAD relaxed them, and then, with every mass set to 25 u, melted the middle of the stack at 5000 K, held it at 3200 K for 4.5 ps, cooled it to 1400 K in 9 ps and then to 100 K, and relaxed it. r²SCAN at 500 eV (PAW, Γ point, dipole correction) then relaxed it for up to 12 steps, towards 0.12 eV/Å. Atoms tagged 0 stayed where the potentials put them, and those tagged 2 moved as one body. The undoped stacks' and crystalline oxides' values were calculated beforehand in the DFT code, with the same PAW files. A threshold shift is the vacuum step of a blank, which is the same stack with a layer of HfO₂, less this stack's.", "check_against_measurements": "This method missed its check: for six elements, differences between mean shifts were 0.32 V off, where 0.25 was allowed and predicting no change gives 0.44. That supports a large change's direction, and not its size. The other quantities are unchecked. No measured shift was compared for Na. No measured shift was compared for Sn.", "limits": "There is no silicon channel, gate metal or fixed charge, and the layer was put at the interface by hand. The potentials have no explicit long-range electrostatics. PET-MAD's energies favour large dipoles more than r²SCAN's do, so it probably exaggerates differences between layers. The slab's free faces can set its gap. The melt's height is fixed by an assumed volume for each oxide, which the added thickness mostly repeats.", "note": "This is one small glass. Its step scatters from glass to glass by 0.6 to 1.2 V, depending on the layer, so only the mean of many is a prediction. A state's shares are as the DFT code divides it among the atoms, and another division would give other shares.", "zero_of_the_shifts": "The blank only adds HfO₂ to HfO₂, which should shift nothing, yet its vacuum step lies 0.26 ± 0.05 V from that of the stack with no layer, for an unknown cause. So the zero of these shifts is unsure by about that much, and those from the blank were mostly more negative than the measured ones.", "threshold_shift_of_all_cells_V": {"mean": -0.454, "standard_error": 0.077, "cells": 123, "mean_from_the_stack_with_no_layer": -0.196}, "r2SCAN": {"vacuum_step_hafnia_less_silica_eV": 0.188, "slab_gap_eV": 2.42, "highest_filled_state_shares": {"O": 0.95, "Si": 0.0, "Hf": 0.05, "Sn": 0.0, "Na": 0.0}, "lowest_empty_state_shares": {"O": 0.62, "Si": 0.04, "Hf": 0.02, "Sn": 0.31, "Na": 0.02}, "threshold_shift_V": -1.815, "largest_force_left_eV_per_angstrom": 0.097, "dopants": {"Na": {"effective_coordination_number": 2.92, "oxygen_bond_angstrom": 2.348, "share_of_its_oxygens_on_Si": 0.43, "share_of_its_oxygens_on_Hf": 0.71}, "Sn": {"effective_coordination_number": 4.65, "oxygen_bond_angstrom": 2.006, "share_of_its_oxygens_on_Si": 0.38, "share_of_its_oxygens_on_Hf": 0.58}}, "Si_O_Si_bridges": 40, "oxygens_on_one_Si": 16, "O_O_bonds": 0}, "structure_from_the_learned_potentials": {"cell_angstrom": [10.5, 10.5, 29.0], "elements": "O O O Si O Si Si Si O O O O O O Si O Si Si O O O O O O Si O Si O O Si Si Si O Si O O O Si Si O O O O O O O O Si O O O Si O Si O O O O O O Si O Si O Si O Si O Si O Si O O O O O O O Hf O O O O O O Hf Hf Hf O Hf O Hf O O Hf O O O O O O O O O O Hf O O Hf O O O O Hf O Hf Hf O O O O Hf O Hf O O Hf O O O Hf Hf O O Hf Hf Hf Hf O Hf Hf O O Hf O O Sn O Sn Sn O Na O O O O O O O O Sn Sn O Sn Na", "tags": "101000111111111001111000110001010101111100111011101011100000001001110000112112112122122211111222121211211222112211112222212112211111212222212221111111111111111111111", "positions_angstrom": [[5.876, 7.552, 11.341], [4.009, 0.845, 5.719], [3.7, 2.485, 16.864], [4.506, 9.771, 5.834], [3.148, 3.468, 6.186], [2.521, 4.906, 6.782], [3.539, 5.004, 9.72], [9.394, 2.961, 9.175], [5.687, 1.997, 13.108], [9.484, 5.741, 11.651], [0.067, 0.875, 11.465], [2.188, 0.188, 15.91], [2.608, 5.963, 10.609], [4.408, 7.543, 16.896], [5.849, 1.042, 11.797], [4.399, 2.02, 8.079], [7.486, 9.611, 6.025], [3.808, 2.023, 9.64], [1.663, 2.799, 12.161], [2.507, 1.14, 10.178], [4.974, 10.227, 15.849], [7.993, 0.663, 5.884], [10.472, 0.589, 6.268], [8.596, 8.468, 5.611], [4.985, 8.912, 11.195], [7.531, 5.885, 10.009], [9.773, 7.464, 6.166], [3.448, 8.718, 5.122], [9.188, 4.302, 8.296], [1.218, 1.889, 10.876], [3.411, 1.947, 6.781], [9.854, 7.378, 11.665], [0.634, 7.739, 5.277], [2.571, 3.272, 13.444], [2.069, 1.305, 7.439], [3.159, 1.98, 14.284], [0.968, 7.436, 11.96], [1.186, 9.457, 15.557], [7.715, 7.582, 16.964], [8.574, 3.381, 10.575], [2.666, 6.396, 6.074], [0.243, 10.16, 8.664], [9.608, 8.18, 10.26], [3.211, 3.474, 10.013], [7.921, 8.036, 15.44], [9.349, 5.873, 6.094], [5.505, 9.664, 9.824], [2.181, 7.494, 10.871], [1.589, 8.069, 9.49], [8.902, 1.745, 8.162], [5.057, 1.737, 10.586], [9.834, 4.478, 6.807], [5.065, 5.28, 10.14], [8.152, 4.912, 11.151], [0.405, 2.726, 9.712], [1.863, 9.152, 6.962], [10.144, 7.732, 7.743], [6.03, 9.548, 5.252], [9.42, 3.087, 6.002], [0.948, 4.583, 6.956], [9.185, 1.55, 6.562], [3.348, 5.159, 8.14], [6.058, 6.538, 10.066], [7.209, 9.273, 7.588], [2.166, 7.961, 5.848], [5.245, 10.091, 12.271], [0.116, 8.564, 9.04], [3.79, 4.231, 12.962], [1.078, 0.036, 7.324], [4.611, 9.432, 7.431], [5.838, 8.989, 8.386], [5.655, 7.423, 8.774], [4.883, 4.931, 17.967], [3.232, 1.525, 19.615], [1.88, 4.239, 23.825], [8.332, 0.45, 13.946], [0.862, 6.246, 18.08], [4.319, 0.73, 23.875], [9.719, 0.641, 17.81], [4.331, 9.605, 18.845], [1.915, 2.492, 21.869], [1.848, 9.226, 18.377], [1.879, 0.738, 23.822], [7.131, 7.733, 23.826], [2.74, 4.047, 19.471], [5.756, 4.233, 22.352], [0.508, 4.235, 22.35], [8.424, 5.982, 23.45], [0.282, 4.337, 20.07], [4.406, 3.084, 18.862], [1.616, 3.884, 14.618], [1.905, 5.878, 19.783], [8.066, 0.877, 16.798], [4.321, 4.232, 23.876], [5.756, 0.731, 22.353], [9.569, 0.734, 23.878], [6.452, 2.736, 15.304], [1.917, 9.483, 21.868], [7.381, 0.9, 11.29], [9.572, 4.234, 23.875], [3.493, 6.919, 19.538], [0.626, 7.602, 20.259], [9.888, 2.486, 22.06], [1.145, 1.327, 17.938], [2.13, 8.19, 15.816], [8.423, 9.481, 23.451], [9.893, 9.487, 22.062], [4.64, 2.481, 22.062], [7.116, 9.482, 19.688], [6.22, 2.621, 17.962], [7.166, 5.984, 21.866], [9.891, 5.984, 22.056], [0.867, 0.657, 20.321], [1.25, 2.529, 19.568], [6.087, 7.841, 20.212], [9.761, 4.818, 17.995], [8.422, 2.483, 23.453], [4.641, 9.48, 22.06], [7.167, 9.478, 21.869], [7.131, 4.236, 23.822], [1.881, 7.732, 23.819], [6.542, 4.339, 16.852], [1.917, 5.98, 21.863], [1.662, 2.306, 16.17], [7.977, 4.454, 18.805], [4.641, 5.981, 22.06], [0.505, 0.737, 22.352], [6.447, 0.806, 20.101], [9.101, 6.972, 17.601], [5.714, 3.787, 20.256], [2.701, 10.116, 19.932], [3.601, 9.286, 16.974], [9.573, 7.732, 23.872], [5.545, 5.046, 15.134], [0.508, 7.733, 22.347], [5.759, 7.731, 22.353], [3.172, 5.981, 23.448], [3.171, 2.483, 23.451], [4.321, 7.731, 23.876], [0.137, 8.138, 18.424], [3.172, 9.48, 23.45], [7.165, 2.482, 21.87], [7.128, 0.732, 23.822], [5.196, 6.91, 18.552], [10.34, 1.582, 15.749], [7.051, 4.721, 12.298], [7.385, 2.698, 19.71], [8.933, 8.016, 12.797], [8.478, 2.166, 15.351], [9.056, 9.17, 14.384], [0.777, 3.654, 17.467], [3.34, 6.087, 15.581], [0.46, 9.518, 14.113], [6.769, 6.307, 17.12], [6.884, 8.632, 17.865], [8.882, 3.011, 13.535], [3.434, 8.434, 11.285], [9.12, 9.53, 19.037], [10.35, 9.381, 16.59], [8.647, 4.089, 16.273], [4.791, 1.557, 15.408], [8.916, 1.501, 12.295], [9.245, 2.054, 19.169], [5.702, 4.006, 13.509], [10.124, 4.826, 13.998]]}, "structure_after_r2SCAN": {"cell_angstrom": [10.5, 10.5, 29.0], "elements": "O O O Si O Si Si Si O O O O O O Si O Si Si O O O O O O Si O Si O O Si Si Si O Si O O O Si Si O O O O O O O O Si O O O Si O Si O O O O O O Si O Si O Si O Si O Si O Si O O O O O O O Hf O O O O O O Hf Hf Hf O Hf O Hf O O Hf O O O O O O O O O O Hf O O Hf O O O O Hf O Hf Hf O O O O Hf O Hf O O Hf O O O Hf Hf O O Hf Hf Hf Hf O Hf Hf O O Hf O O Sn O Sn Sn O Na O O O O O O O O Sn Sn O Sn Na", "tags": "101000111111111001111000110001010101111100111011101011100000001001110000112112112122122211111222121211211222112211112222212112211111212222212221111111111111111111111", "positions_angstrom": [[5.914, 7.538, 11.327], [4.009, 0.845, 5.719], [4.043, 2.332, 16.839], [4.506, 9.771, 5.834], [3.148, 3.468, 6.186], [2.521, 4.906, 6.782], [3.614, 4.992, 9.711], [9.421, 2.959, 9.182], [5.984, 1.947, 13.042], [9.581, 5.737, 11.609], [0.18, 0.83, 11.454], [2.561, 0.04, 15.842], [2.721, 5.979, 10.597], [4.776, 7.359, 16.852], [5.988, 0.996, 11.732], [4.399, 2.02, 8.079], [7.486, 9.611, 6.025], [3.876, 2.015, 9.653], [1.833, 2.73, 12.162], [2.576, 1.125, 10.145], [5.338, 10.074, 15.756], [7.993, 0.663, 5.884], [10.472, 0.589, 6.268], [8.596, 8.468, 5.611], [5.037, 8.906, 11.192], [7.6, 5.91, 9.999], [9.773, 7.464, 6.166], [3.448, 8.718, 5.122], [9.188, 4.302, 8.296], [1.3, 1.869, 10.876], [3.411, 1.947, 6.781], [9.948, 7.366, 11.67], [0.634, 7.739, 5.277], [2.82, 3.168, 13.413], [2.069, 1.305, 7.439], [3.475, 1.882, 14.221], [1.062, 7.41, 11.93], [1.575, 9.307, 15.462], [8.106, 7.376, 16.965], [8.602, 3.391, 10.56], [2.666, 6.396, 6.074], [0.243, 10.16, 8.664], [9.665, 8.171, 10.269], [3.284, 3.468, 10.019], [8.322, 7.828, 15.445], [9.349, 5.873, 6.094], [5.538, 9.669, 9.816], [2.251, 7.499, 10.837], [1.629, 8.051, 9.451], [8.902, 1.745, 8.162], [5.151, 1.729, 10.567], [9.834, 4.478, 6.807], [5.157, 5.243, 10.07], [8.236, 4.927, 11.134], [0.439, 2.714, 9.724], [1.863, 9.152, 6.962], [10.144, 7.732, 7.743], [6.03, 9.548, 5.252], [9.42, 3.087, 6.002], [0.948, 4.583, 6.956], [9.185, 1.55, 6.562], [3.348, 5.159, 8.14], [6.114, 6.531, 10.053], [7.209, 9.273, 7.588], [2.166, 7.961, 5.848], [5.329, 10.086, 12.25], [0.146, 8.558, 9.041], [4.027, 4.129, 12.902], [1.078, 0.036, 7.324], [4.611, 9.432, 7.431], [5.838, 8.989, 8.386], [5.655, 7.423, 8.774], [5.277, 4.746, 18.002], [3.626, 1.288, 19.554], [2.324, 4.019, 23.801], [8.582, 0.302, 13.951], [1.274, 6.045, 18.054], [4.763, 0.509, 23.851], [10.101, 0.439, 17.779], [4.726, 9.386, 18.774], [2.359, 2.272, 21.844], [2.238, 9.052, 18.295], [2.323, 0.518, 23.797], [7.575, 7.513, 23.802], [3.129, 3.832, 19.43], [6.2, 4.013, 22.328], [0.952, 4.015, 22.325], [8.868, 5.762, 23.425], [0.682, 4.133, 20.035], [4.798, 2.869, 18.872], [1.898, 3.766, 14.613], [2.316, 5.672, 19.762], [8.46, 0.647, 16.742], [4.765, 4.011, 23.852], [6.2, 0.511, 22.328], [10.013, 0.514, 23.853], [6.757, 2.563, 15.289], [2.361, 9.263, 21.843], [7.513, 0.787, 11.208], [10.016, 4.013, 23.851], [3.879, 6.745, 19.512], [1.062, 7.416, 20.217], [10.332, 2.266, 22.035], [1.509, 1.142, 17.881], [2.514, 8.036, 15.708], [8.867, 9.261, 23.427], [10.337, 9.266, 22.038], [5.084, 2.261, 22.038], [7.543, 9.268, 19.681], [6.606, 2.419, 17.934], [7.61, 5.764, 21.842], [10.335, 5.764, 22.032], [1.288, 0.43, 20.274], [1.653, 2.312, 19.544], [6.504, 7.632, 20.18], [10.144, 4.63, 18.016], [8.866, 2.263, 23.428], [5.085, 9.26, 22.035], [7.611, 9.258, 21.844], [7.575, 4.015, 23.798], [2.325, 7.512, 23.795], [6.872, 4.155, 16.842], [2.361, 5.76, 21.839], [1.987, 2.154, 16.131], [8.37, 4.24, 18.82], [5.085, 5.761, 22.035], [0.949, 0.517, 22.328], [6.866, 0.59, 20.064], [9.493, 6.771, 17.599], [6.118, 3.563, 20.24], [3.102, 9.875, 19.894], [3.99, 9.106, 16.909], [10.017, 7.512, 23.848], [5.771, 4.872, 15.177], [0.952, 7.512, 22.323], [6.203, 7.511, 22.328], [3.616, 5.76, 23.424], [3.615, 2.263, 23.426], [4.765, 7.51, 23.852], [0.558, 7.93, 18.386], [3.616, 9.26, 23.426], [7.609, 2.262, 21.845], [7.572, 0.512, 23.798], [5.576, 6.754, 18.52], [10.68, 1.436, 15.663], [7.168, 4.765, 12.306], [7.781, 2.484, 19.688], [9.102, 8.03, 12.828], [8.796, 2.024, 15.354], [9.402, 9.086, 14.478], [1.125, 3.468, 17.434], [3.638, 5.92, 15.589], [0.792, 9.395, 14.047], [7.157, 6.107, 17.107], [7.271, 8.433, 17.849], [9.061, 2.888, 13.507], [3.481, 8.464, 11.25], [9.533, 9.318, 18.985], [10.73, 9.192, 16.501], [8.975, 3.91, 16.264], [5.087, 1.409, 15.387], [9.009, 1.361, 12.297], [9.63, 1.844, 19.128], [5.919, 3.906, 13.522], [10.365, 4.667, 13.999]]}, "run_times": ["melt and quench of 2 cells with the learned potential PET-MAD, 64 runs (165 atoms): 2,116 to 9,102 s each on 4 vCPUs (AMD EPYC, Intel Xeon).", "r²SCAN relaxation, 128 runs (165 atoms): 138 to 1,027 s each on 16 vCPUs (AMD EPYC, Intel Xeon).", "HSE06 single point, 4 runs (165 atoms): 750 to 912 s each on 16 vCPUs (Intel Xeon)."]}